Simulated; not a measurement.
{"formula": "NiAu2GaO4", "space_group": "P-3m1", "property": "relaxed structure and formation energy", "method": {"name": "r²SCAN+U (U = 2.4 eV on Ni)", "program": "dft", "known_error": "On oxides and halides with a U in our tests, it missed measured formation enthalpies by 0.03 eV per atom and volumes by 1% on average. Its competing phases and elements may have used any of our builds. Put on one zero, their energies agreed within 0.13 meV per atom in nine of ten, but about one magnetic run in fifty ended in another state."}, "notes": ["A learned potential took the relaxation's first steps, and DFT finished it. No distortion of lower symmetry was looked for, except any that an order of spins or orbitals brings, so the crystal may be unstable against one.", "The values with spin–orbit coupling rest on a further run, with no atom moved and the spins started along c. All the others leave it out.", "The hull is built from a list of measured and predicted phases of these elements, in the same method. Most of those were relaxed by a learned potential and then loosely by DFT, which in a few left the potential's cell as it was.", "The energies of the metals with a U, and of O₂, F₂ and Cl₂, each have a shift that is fitted to measured formation enthalpies.", "The states at the Fermi level are averaged over about 0.1 eV.", "A label such as O1 counts that element's sites, in the structure's order.", "Our list of phases has no other structure of this formula, so none was compared.", "r²SCAN+U can choose the wrong magnetic order, or give one to a crystal that really has none."], "caution": "Some of these results are doubtful; see the notes after them.", "structure": {"cell": {"a": 2.99, "c": 12.189}, "sites": [["Ni", "1a", 0, 0, 0], ["Au", "2d", "1/3", "2/3", 0.2463], ["Ga", "1b", 0, 0, 0.5], ["O", "2d", "1/3", "2/3", 0.0827], ["O", "2d", "1/3", "2/3", 0.4184]], "relaxed_in": "r²SCAN+U (U = 2.4 eV on Ni)", "before_relaxation": {"source": "a calculated one from the Open Quantum Materials Database", "space_group": "P-3m1", "cell": {"a": 2.997, "c": 12.304}, "sites": [["Ni", "1a", 0, 0, 0], ["Au", "2d", "1/3", "2/3", 0.2462], ["Ga", "1b", 0, 0, 0.5], ["O", "2d", "1/3", "2/3", 0.0829], ["O", "2d", "1/3", "2/3", 0.4177]]}}, "values": {"formation_energy_eV_per_atom": -1.09, "energy_above_hull_meV_per_atom": 3, "band_gap_eV": 0.0, "states_at_fermi_level_per_eV_per_atom": 0.33, "unenhanced_sommerfeld_coefficient_mJ_per_K2_per_mol_of_atoms": 0.78, "density_g_per_cm3": 10.32, "volume_Å3_per_atom": 11.79, "magnetic_order": "antiferromagnetic", "kind_of_order_is_decided_in_this_method": true, "net_moment_μB_per_formula_unit": 0.0, "formation_energy_with_spin_orbit_eV_per_atom": -1.093, "band_gap_with_spin_orbit_eV": 0.0, "states_at_fermi_level_with_spin_orbit_per_eV_per_atom": 0.36, "dimensions_of_bonding": 3, "is_polar": false, "nearest_neighbours_Å": {"Au–O": 1.99, "Ga–O": 1.99, "Ni–O": 2.0}, "neighbours": {"Ni": "6 O at 2.00 Å [NiO₆ octahedron, angles 83 to 97°]", "Au": "2 O at 1.99 and 2.10 Å (180° apart) and 6 Au at 2.99 Å", "Ga": "6 O at 1.99 Å [GaO₆ octahedron, angles 83 to 97°]", "O1": "1 Au at 1.99 Å and 3 Ni at 2.00 Å", "O2": "3 Ga at 1.99 Å and 1 Au at 2.10 Å"}, "shortest_distances_of_other_pairs_Å": {"Ni–Ni": 2.99, "Ga–Ga": 2.99, "Ni–Au": 3.46, "Au–Ga": 3.54}, "lowest_mixture_of_other_formulas": [{"formula": "NiGa2O4", "space_group": "P4_122", "share_of_atoms": 0.438, "formation_energy_eV_per_atom": -1.951, "structure_is_from": "OQMD"}, {"formula": "NiAuO2", "space_group": "P6_3/mmc", "share_of_atoms": 0.25, "formation_energy_eV_per_atom": -0.763, "structure_is_from": "the Materials Project"}, {"formula": "Au2O3", "space_group": "Fdd2", "share_of_atoms": 0.208, "formation_energy_eV_per_atom": -0.233, "structure_is_from": "the Materials Project"}, {"formula": "Au", "share_of_atoms": 0.104}], "energy_above_that_mixture_meV_per_atom": 3}, "notes_on_the_results": {"notes": ["Through its 6 O, Ni shares edges with 6 Ni. Through its 6 O, Ga shares edges with 6 Ga. That count leaves out Au.", "The formation energy is relative to Ni's fitted energy, fcc Au, α-Ga and O₂'s fitted energy.", "In its magnetic order, a distortion strains the crystal by up to 0.7% and shifts atoms by up to 0.03 Å, which is averaged out in the structure that is given. Before that averaging, Ni has 6 O (4 at 1.98 and 2 at 2.03 Å).", "Occupations of the d shells' natural orbitals, out of 1 for each spin, with U = 2.4 eV on Ni: Ni, majority 1.00 × 2, 0.99, 0.96, 0.88 and minority 0.99 × 2, 0.98, 0.21, 0.19.", "The electrons with a U may settle in several states, and this is the lowest that a search found in this cell.", "The crystal comes out as a metal with its U, which suits insulators: a U favours moments, and an order of charges or orbitals that would open a gap can be missed."]}, "run_times": {"relaxation_and_ground_state": ["The learned potential PET-OMat, first guess at the structure, which DFT may not use (8 atoms): 11 s on 4 vCPUs (AMD EPYC).", "r²SCAN+U single point, 17 runs: from 8 s (8 atoms, 225 k-points, light settings) to 15 s (16 atoms, 144 k-points, spin-polarised, light settings) on 4 vCPUs (AMD EPYC), summing to 3.0 min.", "r²SCAN+U single point, 10 runs (spin-polarised): from 8 s (16 atoms, 150 k-points, light settings) to 27 s (32 atoms, 72 k-points, light settings) on 16 vCPUs (AMD EPYC), summing to 2.5 min.", "r²SCAN+U search for the lowest filling of the orbitals, 2 runs (spin-polarised, light settings): 9 s (8 atoms, 36 k-points) and 9 s (16 atoms, 15 k-points) on 4 vCPUs (AMD EPYC).", "r²SCAN+U relaxation, 2 runs (spin-polarised, 6 steps): 11 s (8 atoms, 432 k-points) and 24 s (16 atoms, 240 k-points) on 16 vCPUs (AMD EPYC).", "r²SCAN+U single point with band energies (16 atoms, 576 k-points, bands at 362 k-points, spin-polarised): 52 s on 16 vCPUs (AMD EPYC).", "r²SCAN+U single point with density of states (16 atoms, 100 k-points, 800-point k-mesh for the density of states, spin-polarised): 22 s on 16 vCPUs (AMD EPYC).", "r²SCAN+U+SOC single point with density of states (16 atoms, 100 k-points, 800-point k-mesh for the density of states): 90 s on 16 vCPUs (AMD EPYC).", "Together these used 1.8 vCPU-hours."]}}